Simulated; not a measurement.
{"formula": "Pd2VSe4", "space_group": "C2/m", "property": "altermagnetism and spin splitting", "method": {"name": "r²SCAN", "program": "dft", "known_error": "Its classing of a given order agreed with a second analysis for all 137 antiferromagnets in our tests, so it is as sure as the calculated order and structure."}, "notes": ["The remaining notes are on the crystal's structure and ground state.", "A non-collinear magnetic order, of which none was calculated, may be lower.", "Without a U, r²SCAN can turn an insulating sulfide or selenide with moments into a metal, as r²SCAN did GaV₄S₈ in our tests, though most such metals had no gap in HSE06 either.", "r²SCAN can give a metal moments that are too large, or that the real one lacks, and can choose the wrong order."], "values": {"is_altermagnet": false, "largest_spin_moment_within_a_sphere_μB": 1.72}, "structure": {"cell": {"a": 12.704, "b": 3.752, "c": 6.518, "beta": 118.96}, "sites": [["Pd", "4i", 0.2617, 0, 0.2898], ["V", "2a", 0, 0, 0], ["Se", "4i", 0.114, 0, 0.4442], ["Se", "4i", 0.374, 0, 0.0373]], "relaxed_in": "r²SCAN", "starting_structure": "a calculated one from the Alexandria database"}, "ground_state": {"method": "r²SCAN", "program": "dft", "energy_above_hull_meV_per_atom": 94, "magnetic_order": "antiferromagnetic"}, "notes_on_the_results": {"notes": ["In the calculated order, spins are parallel out to 3.75 Å, and opposed in all of the V–V pairs at 6.52 Å and in none at 6.62 Å. The real crystal's pattern can be another.", "It isn't an altermagnet, since a translation takes one spin's atoms to the other's, which makes the two spins' bands the same at every k-point. None of the orders that were searched is one."]}}